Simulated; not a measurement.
{"formula": "Sr2ZnSi2O7", "space_group": "P-42_1m", "property": "Pockels effect", "method": {"name": "r²SCAN perturbation theory for χ⁽²⁾, the Raman tensors, the Born charges and the vibrations at Γ, in a clamped cell at 0 K and at low optical frequency", "program": "The DFT code, with our own scripts for combining those by Veithen, Gonze and Ghosez's formula", "known_error": "In our tests on ten bulk crystals with gaps over 1.5 eV in r²SCAN, a main entry was typically 16% from the measured one and 0.6 to 1.3 times it, but three or four times off against films of AlN and GaN, and other entries were rougher."}, "notes": ["r is in Voigt's notation, with x, y and z along a, b and c. Symmetry gives the entries that aren't listed, and all change sign in the inverted crystal.", "Each largest value is over all polarisations of the light and directions of the field. The field's sense, which isn't given, is the one that makes r positive, and its parts' signs follow that.", "A field E changes the refractive index n by −n³rE/2.", "r²SCAN can make the gap of an oxide of Zn far too narrow and the electrons' response too large, as in our tests it made ZnO's d₃₃ three times what Zu et al. (arXiv:2304.14532) measured.", "The remaining notes are on the crystal's structure and ground state.", "The gap in r²SCAN is typically 20 to 30% too narrow, by our tests."], "values": {"largest_r_pm_per_V": 0.57, "largest_n3r_pm_per_V": 2.72, "largest_n3r_over_the_permittivity_along_the_field_pm_per_V": 0.31, "of_the_largest_r": {"light_polarised": "at θ = 46° from z and φ = 45° from x", "field": "at θ = 78° from z and φ = 45° from x", "electrons_part_pm_per_V": 0.08, "ions_part_pm_per_V": 0.49, "clamped_permittivity_along_the_field": 8.72, "vibrations_that_give_most": [{"frequency_cm-1": 129, "part_pm_per_V": 0.24, "kinetic_energy": "60% on Sr, 18% on O and 14% on Zn"}, {"frequency_cm-1": 258, "part_pm_per_V": 0.21, "kinetic_energy": "47% on Zn, 39% on O and 12% on Si"}, {"frequency_cm-1": 183, "part_pm_per_V": -0.19, "kinetic_energy": "79% on O and 11% on Zn"}]}, "of_the_largest_n3r_over_the_permittivity": {"light_polarised": "at θ = 48° from z and φ = 45° from x", "field": "at θ = 68° from z and φ = 45° from x", "refractive_index": 1.682, "r_pm_per_V": 0.56, "electrons_part_pm_per_V": 0.09, "ions_part_pm_per_V": 0.48, "clamped_permittivity_along_the_field": 8.55, "vibrations_that_give_most": [{"frequency_cm-1": 129, "part_pm_per_V": 0.23, "kinetic_energy": "60% on Sr, 18% on O and 14% on Zn"}, {"frequency_cm-1": 258, "part_pm_per_V": 0.2, "kinetic_energy": "47% on Zn, 39% on O and 12% on Si"}]}, "r_pm_per_V": {"r41": 0.56, "r63": 0.23}, "electrons_parts_pm_per_V": {"r41": 0.08, "r63": 0.08}, "ions_parts_pm_per_V": {"r41": 0.48, "r63": 0.16}, "refractive_indices_for_light_polarised": {"across c": 1.687, "along c": 1.677}}, "structure": {"cell": {"a": 8.002, "c": 5.169}, "sites": [["Sr", "4e", 0.1655, 0.6655, 0.4931], ["Zn", "2a", 0, 0, 0], ["Si", "4e", 0.3613, 0.8613, 0.0529], ["O", "2c", 0, 0.5, 0.8393], ["O", "4e", 0.3603, 0.8603, 0.7432], ["O", "8f", 0.0799, 0.1903, 0.8012]], "relaxed_in": "r²SCAN", "starting_structure": "a calculated one from the Materials Project"}, "ground_state": {"method": "r²SCAN", "program": "dft", "energy_above_hull_meV_per_atom": 0, "magnetic_order": "none"}, "notes_on_the_results": {"notes": ["The electrons' response keeps r²SCAN's own gap, which is about 4.7 eV on its k-mesh, though a mesh can miss the band edges. The cell is clamped, as above its acoustic resonances, so the part that a piezoelectric strain adds is left out.", "The product n³r is largest for about the same light and field as r."]}, "run_times": {"this_property": ["r²SCAN DFPT Raman tensors and χ⁽²⁾ with their ground state (24 atoms, 12 k-points, 45-point k-mesh for the density and further k-points of its own for the field's response): 85 s on 16 vCPUs (AMD EPYC).", "r²SCAN DFPT Γ-point phonons, permittivity and Born charges with their ground state (24 atoms, 24 k-points, further k-points of its own for the field's response): 2.5 min on 4 vCPUs (Intel Xeon 6975P-C).", "Together these used 33 vCPU-minutes."]}}